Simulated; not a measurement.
{"formula": "C12H10Cl3N2Sb", "space_group": "P-1", "property": "orbital make-up of the electronic states", "method": {"name": "r²SCAN+rVV10, with Löwdin's projections of the states", "program": "our DFT code", "known_error": "In our tests on 61 crystals, our DFT code and VASP agreed within 0.05 eV on a centre and 1 point on a share nine times in ten, but another choice of orbitals often changes a share by 10 to 60% of itself, and typically moves a centre by 0.1 eV, or by 0.3 for an early metal's d and 0.7 for a metal's p."}, "notes": ["Our DFT code projects the states on free atoms' orbitals, made orthogonal by Löwdin's method, and our own script averages over energy, so counts and shares are approximate.", "A shell's centre is the mean energy of the middle 80% of its filled states, over all its element's atoms, and its marks are the means around their 10% and 90% points. Its count includes its share of the bonds, so a formally empty shell has one too.", "Energies are from the valence-band top, and states are counted down to −12 eV, or −17 for Sb 5s. A shell may have gaps between its marks, so its centre is a mean and needn't be a level. Weight in a distant band can pull a mark far out, and the centre too.", "The shares of the highest filled and the lowest empty state are means over any states that are degenerate with them. Those within 0.3 eV can differ, since a flatter band nearby can outweigh that state.", "The rest of the states lies in shells that aren't named, such as most elements' outer s, or in no orbital, as between the atoms.", "These states are calculated without spin–orbit coupling, which would split Sb 5p.", "The remaining notes are on the crystal's structure and ground state.", "The gap in r²SCAN+rVV10 is typically 20 to 30% too narrow, by our tests."], "caution": "Some of these results are doubtful; see the notes after them.", "structure": {"cell": {"a": 8.879, "b": 8.995, "c": 9.318, "alpha": 79.52, "beta": 68.19, "gamma": 75.48}, "sites": [["N", "2i", 0.0794, 0.1264, 0.2121], ["N", "2i", 0.2666, 0.2389, 0.7236], ["H", "2i", 0.0843, 0.6936, 0.8553], ["H", "2i", 0.074, 0.506, 0.1293], ["H", "2i", 0.1635, 0.4065, 0.5852], ["H", "2i", 0.2548, 0.9595, 0.2775], ["H", "2i", 0.3139, 0.6025, 0.5921], ["H", "2i", 0.3081, 0.5733, 0.1482], ["H", "2i", 0.3802, 0.085, 0.864], ["H", "2i", 0.4248, 0.1412, 0.2705], ["H", "2i", 0.455, 0.737, 0.1216], ["H", "2i", 0.4922, 0.6796, 0.685], ["C", "2i", 0.0294, 0.2763, 0.1711], ["C", "2i", 0.1178, 0.3857, 0.1628], ["C", "2i", 0.2202, 0.0814, 0.2444], ["C", "2i", 0.249, 0.3803, 0.6487], ["C", "2i", 0.2625, 0.3418, 0.201], ["C", "2i", 0.3138, 0.1843, 0.2408], ["C", "2i", 0.3335, 0.4884, 0.6528], ["C", "2i", 0.3495, 0.4591, 0.1993], ["C", "2i", 0.3719, 0.2004, 0.8034], ["C", "2i", 0.4434, 0.4504, 0.7358], ["C", "2i", 0.4627, 0.3007, 0.8114], ["C", "2i", 0.47, 0.434, 0.2608], ["Sb", "2i", 0.0799, 0.0542, 0.7772], ["Cl", "2i", 0.0406, 0.773, 0.4033], ["Cl", "2i", 0.2371, 0.8237, 0.9796], ["Cl", "2i", 0.3023, 0.9173, 0.5708]], "relaxed_in": "r²SCAN+rVV10", "starting_structure": "a measured one from the Crystallography Open Database"}, "values": {"filled_shells": {"N 2p": {"electrons_per_atom": 3.5, "centre_eV": -5.09, "lower_mark_eV": -10.4, "upper_mark_eV": -1.5}, "H 1s": {"electrons_per_atom": 0.7, "centre_eV": -6.14, "lower_mark_eV": -10.1, "upper_mark_eV": -3.5}, "C 2p": {"electrons_per_atom": 2.7, "centre_eV": -5.17, "lower_mark_eV": -9.6, "upper_mark_eV": -1.5}, "Sb 5s": {"electrons_per_atom": 1.9, "centre_eV": -7.02, "lower_mark_eV": -12.1, "upper_mark_eV": -0.2}, "Sb 5p": {"electrons_per_atom": 1.7, "centre_eV": -3.73, "lower_mark_eV": -5.8, "upper_mark_eV": -2.0}, "Cl 3p": {"electrons_per_atom": 5.5, "centre_eV": -2.14, "lower_mark_eV": -4.0, "upper_mark_eV": -1.0}}, "shares_within_0.3_eV_of_the_valence_band_top_percent": {"Cl 3p": 54, "Sb 5s": 18, "N 2p": 12, "C 2p": 7, "Sb 5p": 4, "H 1s": 1, "the rest": 5}, "shares_within_0.3_eV_of_the_conduction_band_bottom_percent": {"C 2p": 75, "N 2p": 19, "Cl 3p": 1, "Sb 5p": 1, "the rest": 3}, "shares_of_the_highest_filled_state_percent": {"Cl 3p": 55, "Sb 5s": 18, "N 2p": 12, "C 2p": 6, "Sb 5p": 4, "H 1s": 1, "the rest": 4}, "shares_of_the_lowest_empty_state_percent": {"C 2p": 76, "N 2p": 20, "Cl 3p": 1, "the rest": 3}}, "ground_state": {"method": "r²SCAN+rVV10", "program": "our DFT code", "energy_above_hull_meV_per_atom": 225, "magnetic_order": "none"}, "notes_on_the_results": {"notes": ["What a shell has below the lowest energy that is counted, as in the 2s bands of N, O and F, is left out, so its count can be short. That limit may run through a band here, so the marks and centres of N 2p and H 1s may depend on it."]}, "run_times": {"this_property": ["Our DFT code, r²SCAN+rVV10 single point with density of states (56 atoms, 3×3×3 k-mesh, 7×7×7 k-mesh for the density of states): 2.7 min on 16 vCPUs (AMD EPYC)."]}}